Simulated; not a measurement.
{"formula": "Ca2(Cl2)(SO4)2", "space_group": "C2/m", "property": "relaxed structure and formation energy", "method": {"name": "r²SCAN", "program": "dft", "known_error": "On oxides and halides in our tests, it missed measured formation enthalpies by 0.07 eV per atom and volumes by 1% on average. Its competing phases and elements may have used any of our builds. Put on one zero, their energies agreed within 0.13 meV per atom in nine of ten, but about one magnetic run in fifty ended in another state."}, "notes": ["A learned potential took the relaxation's first steps, and DFT finished it. No distortion of lower symmetry was looked for, except any that an order of spins or orbitals brings, so the crystal may be unstable against one.", "The hull is built from a list of measured and predicted phases of these elements, in the same method. Most of those were relaxed by a learned potential and then loosely by DFT, which in a few left the potential's cell as it was.", "A label such as O1 counts that element's sites, in the structure's order.", "The formation energy is relative to fcc Ca, orthorhombic S₈, Cl₂ molecules and O₂ molecules.", "Our list of phases has no other structure of this formula, so none was compared.", "The gap in r²SCAN is typically 20 to 30% too narrow, by our tests."], "values": {"formation_energy_eV_per_atom": -1.987, "energy_above_hull_meV_per_atom": 78, "cohesive_energy_eV_per_atom": 4.52, "band_gap_eV": 2.51, "gap_is_direct": false, "least_direct_gap_eV": 2.57, "density_g_per_cm3": 2.57, "volume_Å3_per_atom": 15.86, "magnetic_order": "none", "dimensions_of_bonding": 3, "is_polar": false, "nearest_neighbours_Å": {"S–O": 1.46, "Cl–Cl": 1.98, "Ca–O": 2.26}, "neighbours": {"Ca": "6 O at 2.26 to 2.49 Å", "S": "4 O (2 at 1.46 and 2 at 1.50 Å)", "Cl": "1 Cl at 1.98 Å", "O1": "1 S at 1.46 Å and 1 Ca at 2.26 Å", "O2": "1 S at 1.46 Å and 1 Ca at 2.28 Å", "O3": "1 S at 1.50 Å and 2 Ca at 2.35 and 2.49 Å"}, "shortest_distances_of_other_pairs_Å": {"Ca–Ca": 3.97}, "lowest_mixture_of_other_formulas": [{"formula": "CaSO4", "space_group": "Cmcm", "share_of_atoms": 0.857, "formation_energy_eV_per_atom": -2.392, "structure_is_from": "the Materials Project"}, {"formula": "Cl2", "space_group": "Cmce", "share_of_atoms": 0.143, "formation_energy_eV_per_atom": -0.108, "structure_is_from": "the Materials Project"}], "energy_above_that_mixture_meV_per_atom": 78}, "structure": {"cell": {"a": 11.053, "b": 6.241, "c": 6.553, "beta": 100.75}, "sites": [["Ca", "4i", 0.2023, 0, 0.3158], ["S", "4i", 0.139, 0, 0.7539], ["Cl", "4i", 0.4836, 0, 0.8459], ["O", "4i", 0.0061, 0, 0.7442], ["O", "4i", 0.2052, 0, 0.969], ["O", "8j", 0.1762, 0.1894, 0.6393]], "relaxed_in": "r²SCAN", "before_relaxation": {"source": "a calculated one from the Alexandria database", "space_group": "C2/m", "cell": {"a": 11.208, "b": 6.28, "c": 6.64, "beta": 100.07}, "sites": [["Ca", "4i", 0.2002, 0, 0.314], ["S", "4i", 0.1393, 0, 0.7545], ["Cl", "4i", 0.4835, 0, 0.8485], ["O", "4i", 0.0071, 0, 0.7427], ["O", "4i", 0.2026, 0, 0.9681], ["O", "8j", 0.1774, 0.1897, 0.641]]}}, "notes_on_the_results": {"notes": ["Through its 6 O, Ca shares edges with 2 Ca and 1 S, and corners with 4 S. Through its 4 O, S shares an edge with 1 Ca, and corners with 4 Ca. That count leaves out Cl.", "No moments survive from a start with parallel spins.", "The band gap is indirect, from the zone-boundary point k = (1, 0, −0.5) to the zone-boundary point k = (0, 0, 0.5). The least direct gap lies at the zone-boundary point k = (1, 0, −0.5). Here k is in the reciprocal axes of the conventional cell."]}, "run_times": {"relaxation_and_ground_state": ["The learned potential PET-MAD, first guess at the structure, which DFT may not use (14 atoms): 18 s on 4 vCPUs (Intel Xeon).", "r²SCAN single point (14 atoms, 48 k-points, spin-polarised): 24 s on 4 vCPUs (Intel Xeon).", "r²SCAN relaxation, 2 runs (14 atoms): 9 s (180 k-points, 2 steps) and 11 s (48 k-points, 7 steps) on 16 vCPUs (Intel Xeon).", "r²SCAN single point with band energies (14 atoms, 48 k-points, bands at 108 k-points): 21 s on 16 vCPUs (Intel Xeon).", "r²SCAN single point with band energies, 2 runs (14 atoms, 48 k-points): 16 s (bands at 44 k-points) and 18 s (bands at 11 k-points) on 4 vCPUs (Intel Xeon).", "Together these used 16 vCPU-minutes."]}}